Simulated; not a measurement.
{"formula": "Ge3Si13", "space_group": "P1", "property": "point defect", "of": {"defect": "Al on Ge's site", "site": ["Ge", "1a", 0.5001, 0.8155, 0.062]}, "method": {"name": "HSE06 supercell at one k-point, with the atoms held where r²SCAN left them after a search in PBEsol, and corrected for its size", "program": "VASP 6.6.1, with our DFT code for the band gap and the permittivities, and pydefect 0.10.1 for the correction"}, "notes": ["Only the nearest neighbours are listed, so longer bonds may be left out.", "A shallow level's depth isn't the hybrid's own, since the model takes its mass and permittivity from the study in r²SCAN."], "caution": "Some of these results are doubtful; see the notes after them.", "values": {"host_band_gap_eV": 1.1, "stable_charges": [0, -1], "transition_levels": [{"charges": "0/-1", "above_valence_band_eV": 0.03, "below_conduction_band_eV": 1.07, "kind": "shallow acceptor"}]}, "structure": {"cell": {"a": 6.714, "b": 10.254, "c": 10.255, "alpha": 81.78, "beta": 70.9, "gamma": 83.74}, "sites": [["Ge", "1a", 0, 0, 0], ["Ge", "1a", 0.0008, 0.3736, 0.8759], ["Ge", "1a", 0.3724, 0.6059, 0.046], ["Ge", "1a", 0.5001, 0.8155, 0.062], ["Ge", "1a", 0.8728, 0.6735, 0.3581], ["Ge", "1a", 0.8739, 0.5506, 0.7305], ["Si", "1a", 0.0004, 0.2499, 0.2506], ["Si", "1a", -0.0003, 0.8787, 0.3754], ["Si", "1a", 0.0002, 0.755, 0.7478], ["Si", "1a", 0.0025, 0.498, 0.4966], ["Si", "1a", 0.3723, 0.8614, 0.2995], ["Si", "1a", 0.3725, 0.7369, 0.6708], ["Si", "1a", 0.3736, 0.1109, 0.5464], ["Si", "1a", 0.3746, 0.2329, 0.1717], ["Si", "1a", 0.3747, 0.4839, 0.4215], ["Si", "1a", 0.378, 0.9884, 0.9176], ["Si", "1a", 0.3794, 0.3597, 0.7941], ["Si", "1a", 0.4931, 0.6882, 0.4384], ["Si", "1a", 0.4962, 0.5636, 0.8082], ["Si", "1a", 0.499, 0.0631, 0.3134], ["Si", "1a", 0.5004, 0.1896, 0.9363], ["Si", "1a", 0.5008, 0.3127, 0.5613], ["Si", "1a", 0.5001, 0.4338, 0.1894], ["Si", "1a", 0.5002, 0.9393, 0.6854], ["Si", "1a", 0.8718, 0.1713, 0.857], ["Si", "1a", 0.8725, 0.0487, 0.2369], ["Si", "1a", 0.8722, 0.4203, 0.1126], ["Si", "1a", 0.8748, 0.2968, 0.4835], ["Si", "1a", 0.8739, 0.9249, 0.6084], ["Si", "1a", 0.8776, 0.7947, 0.982], ["Si", "1a", 0.9948, 0.6234, 0.1228], ["Si", "1a", 0.9994, 0.1264, 0.6239]], "relaxed_in": "r²SCAN", "starting_structure": "a calculated one from the Open Quantum Materials Database"}, "ground_state": {"method": "r²SCAN", "program": "our DFT code", "energy_above_hull_meV_per_atom": 5, "magnetic_order": "none"}, "notes_on_the_results": {"notes": ["Charges from +1 to −1 were calculated, in a supercell of 64 atoms whose images lie 10.3 Å apart. There, at one mean-value k-point, away from Γ, VASP relaxed ten defect structures with PBEsol, and then, with r²SCAN, the best at each charge that the defect held. A relaxation stops, often at its first step in the second functional, once it is predicted to gain under 4 meV more in the first or 8 meV in the second, and that gain is counted. One that runs out of steps may have up to 50 meV left. The size correction (after Kumagai and Oba) uses a static permittivity of 12.2. Of three sites it is on the one that is lowest at a charge of −1, by 0.02 and 0.08 eV in PBEsol. Its other charges were started only there, and on another site its levels may differ. Of the six sites that Ge has, only three were calculated.", "VASP then ran HSE06 on two of the defect's structures and on the perfect cell, with the atoms held. Those are the states that were stable in r²SCAN or might become so, and the hybrid hasn't tested any other charge. The valence-band top is the perfect cell's highest level, moved by r²SCAN's step from its k-point to the true top, and the gap of 1.1 eV is HSE06's by our DFT code.", "As the Fermi level rises through the gap, the defect's charge goes from 0 to −1. (0/−1) is shallow: no deeper state of its hole was found, and a hydrogen-like model with a calculated band mass of 0.33 free-electron masses binds it by roughly 0.03 eV. No positive state was found to be stable in the gap.", "Counting from the valence-band top, the study from r²SCAN's energies, in the same gap, has (0/−1) shallow, about 0.03 eV from the valence-band top by a hydrogen-like model.", "At a charge of −1, it has 3 Si at 2.41 Å and 1 Ge at 2.44 Å, where Ge had 3 Si at 2.40 Å and 1 Ge at 2.45 Å.", "In HSE06 some of the charge is in a band at a charge of 0, so that state is left out.", "These further numbers aren't settled. A state at a charge of 0 isn't counted, since some of the charge is in a band. If it is counted, then by HSE06's own states, at 0 and −1, (0/−1) lies 0.09 eV above the valence-band top. The energy of so spread a hole depends on the cell. At its one k-point, the perfect crystal's highest filled level lies 0.28 eV below the valence-band top, and the hole gains up to 0.10 eV by exchange with itself.", "The remaining notes are on the crystal's structure and ground state.", "At its size, the gap in r²SCAN is typically 20 to 40% too narrow, by our tests, and can be under half the real one."], "on_the_method": {"known_error": "Only two deep acceptors' levels were checked, which were 0.06 and 0.13 eV deeper than measured."}}, "run_times": {"this_property": ["Our DFT code, r²SCAN single point (32 atoms, 18 k-points): 2.0 min on 4 vCPUs (AMD EPYC 7R43).", "Our DFT code, HSE06 single point with band energies (32 atoms, 18 k-points, bands at 7 k-points): 9.7 min on 32 vCPUs (AMD EPYC).", "Our DFT code, r²SCAN single point with band energies (32 atoms, 40 k-points, bands at 4 k-points): 44 s on 4 vCPUs (AMD EPYC 9R45).", "Our DFT code, r²SCAN DFPT Γ-point phonons, permittivity and Born charges with their ground state (32 atoms, 40 k-points, 105-point k-mesh for the density and further k-points of its own for the field's response): 8.2 min on 16 vCPUs (AMD EPYC).", "pydefect, finite-size charge corrections, 10 runs: 2 to 3 s each on 4 vCPUs, summing to 22 s.", "Its runs, timed or not, include those on the perfect crystal, and the semilocal search for the defect's structures."]}}